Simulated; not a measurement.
{"material": "Y₀.₅Bi₀.₅Sc₀.₅In₀.₅O₃/AgTaO₃ on AgTaO₃(001)", "family": "junctions of perovskite oxides", "design": {"substrate": "AgTaO3", "face": "001", "first": "Y0.5Bi0.5Sc0.5In0.5O3", "second": "AgTaO3"}, "junction": "Y₀.₅Bi₀.₅Sc₀.₅In₀.₅O₃/AgTaO₃ on AgTaO₃(001)", "structure": "perovskite", "substrate": "AgTaO₃", "face": "(001)", "method": {"program": "dft", "version": "0.2.0 for most permittivities and relaxations of superlattices", "settings": "PAW at 520 eV. Each layer is relaxed in r²SCAN as a strained bulk crystal. Its band edges are those of a dielectric-dependent hybrid, which is PBE0 with its share of exact exchange set once to the inverse of the layer's electronic permittivity in r²SCAN. r²SCAN adds the shifts from a finer k-mesh and from spin–orbit coupling. The potentials at the atoms of an r²SCAN superlattice line up the two layers, whose middles are held while the interfaces relax, and the barriers are the mean of its two interfaces'."}, "check_against_measurements": {"summary": "The barrier for holes was compared with five measured junctions (Schafranek et al., 2011; Treske et al., 2015; Baniecki et al., 2017; Kim et al., 2019; Hoffmann et al., 2026), which are too few for a verdict. Two of the five are photoemission values that their authors think 0.3 and 0.4 eV too small, and two more junctions were left out since laboratories disagree. Its mean error was 0.58 eV in a value, more than the measured values' mean size of 0.34 eV, and 0.43 eV in a change between two junctions, which beats predicting no change (0.73 eV) only through one of the five. Two barriers calculated as 1.1 eV were measured as 0.16 and 0.30 eV, and one calculated as −0.54 eV as 0.15 eV. HSE06, which hadn't been chosen beforehand, did better on the same five, with 0.37 eV in a value and 0.16 eV in a change. The barrier for electrons did worse than predicting no change, with a mean error of 1.2 eV on six junctions, whose values were derived from valence offsets and gaps, or from tunnelling fits that their authors call underestimates (Kim et al., 2017 and 2019; Cho et al., 2021). Alloys and the gaps are unchecked.", "properties": {"barrier for holes": {"bar": "missed, with too few cases, an error in a change of 0.43 eV, against a bar of 0.35 and 0.73 for predicting no change, and an error in a value of 0.58 eV, against a bar of 0.17", "least_change_taken_as_resolved": "0.75 eV"}}, "failed": {"barrier for electrons": "an error in a change of 0.83 eV, against a bar of 0.13 and 0.27 for predicting no change"}}, "warnings": "An alloy is one small ordered cell, the interfaces are undoped, and the atoms don't vibrate. Whether a layer could be grown, or would relax its strain, separate or take another structure, is untested. Each bulk layer keeps a centre of inversion, so a ferroelectric is calculated unpolarised. The superlattice's free planes can polarise. In five junctions with a titanate, barring their moves in the plane changed the r²SCAN line-up by up to 0.05 eV. Relaxed in the DFT code's r²SCAN, eleven alloys' lattice constants lay from 0.1% below to 0.8% above the interpolated ones, so an alloy's strains can be out by that much. Two B cations in equal amounts are in rock-salt order, whose gap may be far from a random alloy's. The layers share an AO plane at one interface and a BO₂ plane at the other, and the barriers are the mean of the two. Those planes leave no charge even where the cations' valences differ, so any electron gas is left out.", "definitions": "The barrier for electrons is the second layer's conduction edge less the first's, and that for holes is the first's valence edge less the second's. Of the four methods, the last is the result, and the only one that the check against measurements speaks of. The substrate only sets the lattice in the plane. Strain is positive under tension, against a lattice that in an alloy is interpolated linearly between calculated ones.", "barriers_from_the_first_layer_into_the_second_eV": {"r²SCAN": {"electrons": -1.871, "holes": 0.394}, "HSE06": {"electrons": -1.828, "holes": 0.709}, "dielectric-dependent hybrid": {"electrons": -1.898, "holes": 0.448}, "that hybrid with spin–orbit coupling": {"electrons": -1.368, "holes": 0.359}}, "calculated_alignment": "staggered (type II)", "layers": [{"material": "Y₀.₅Bi₀.₅Sc₀.₅In₀.₅O₃", "is_an_ordered_model_of_an_alloy": true, "strains_along_the_cell_vectors_in_the_plane_percent": [-2.3, -2.3], "principal_strains_in_the_plane_percent": [-2.3, -2.3], "strain_along_the_growth_percent": 2.69, "mean_bonds_A": {"In–O": 2.158, "Sc–O": 2.095}, "mean_B_O_B_angles_degrees": {"in the plane": 139.5, "across the plane": 140.3}, "electronic_permittivity_r2scan": 5.0, "share_of_exact_exchange": 0.2, "orbitals_of_the_edges_r2scan": {"valence": {"O 2s": 0.005, "O 2p": 0.793, "Sc 3d": 0.007, "Y 4d": 0.018, "Bi 6s": 0.16, "Bi 6p": 0.006}, "conduction": {"O 2s": 0.122, "O 2p": 0.16, "In 5s": 0.074, "Sc 4s": 0.01, "Sc 3d": 0.14, "Y 4d": 0.041, "Bi 6p": 0.448}}, "gap_eV": {"r²SCAN": 3.791, "HSE06": 4.539, "dielectric-dependent hybrid": 4.881, "that hybrid with spin–orbit coupling": 4.333}, "structure_before_relaxing_A": {"symbols": ["O", "O", "O", "O", "O", "O", "O", "O", "O", "O", "O", "O", "In", "Sc", "Sc", "In", "Y", "Bi", "Y", "Bi"], "cell": [[5.554, 0.0, 0.0], [0.0, 5.554, 0.0], [0.0, 0.0, 8.152237]], "positions": [[1.24965, 1.52735, -0.203826], [4.02665, 1.24965, 0.203826], [1.52735, 4.30435, -0.203826], [4.30435, 4.02665, 0.203826], [0.277672, 0.0, 2.038059], [2.499328, 2.777, 2.038059], [1.24965, 1.52735, 4.279945], [4.02665, 1.24965, 3.872292], [1.52735, 4.30435, 4.279945], [4.30435, 4.02665, 3.872292], [-0.277672, 0.0, 6.114178], [3.054672, 2.777, 6.114178], [0.0, 0.0, 0.0], [2.777, 2.777, 0.0], [0.0, 0.0, 4.076118], [2.777, 2.777, 4.076118], [2.777, 0.0, 2.038059], [0.0, 2.777, 2.038059], [2.777, 0.0, 6.114178], [0.0, 2.777, 6.114178]]}, "structure_after_relaxing_A": {"symbols": ["O", "O", "O", "O", "O", "O", "O", "O", "O", "O", "O", "O", "In", "Sc", "Sc", "In", "Y", "Bi", "Y", "Bi"], "cell": [[5.554, 0.0, 0.0], [0.0, 5.554, 0.0], [-0.004606, -0.018512, 8.255146]], "positions": [[1.112526, 1.672543, 7.679889], [3.773569, 1.056219, 0.537326], [1.775825, 4.479269, 7.71782], [4.436868, 3.862946, 0.575257], [0.730741, 0.184765, 2.109539], [2.111191, 3.082175, 2.021323], [1.076699, 1.64019, 4.736638], [3.821713, 1.018683, 3.61001], [1.727681, 4.516805, 4.645137], [4.472695, 3.895298, 3.518508], [4.818653, -0.203277, 6.145607], [3.438203, 2.453313, 6.233823], [0.0, 0.0, -0.0], [2.777, 2.777, 0.0], [-0.002303, -0.009256, 4.127573], [2.774697, 2.767744, 4.127573], [2.879195, -0.294942, 2.071188], [-0.085708, 2.536282, 2.052155], [2.670199, 0.27643, 6.183958], [0.081103, 2.999206, 6.202991]]}}, {"material": "AgTaO₃", "is_an_ordered_model_of_an_alloy": false, "strains_along_the_cell_vectors_in_the_plane_percent": [0.0, 0.0], "principal_strains_in_the_plane_percent": [0.0, 0.0], "strain_along_the_growth_percent": 0.07, "mean_bonds_A": {"Ta–O": 1.99}, "mean_B_O_B_angles_degrees": {"in the plane": 161.3, "across the plane": 162.3}, "electronic_permittivity_r2scan": 5.93, "share_of_exact_exchange": 0.169, "orbitals_of_the_edges_r2scan": {"valence": {"O 2p": 0.436, "Ag 4d": 0.559}, "conduction": {"Ta 5d": 1.0}}, "gap_eV": {"r²SCAN": 2.314, "HSE06": 3.42, "dielectric-dependent hybrid": 3.431, "that hybrid with spin–orbit coupling": 3.324}, "structure_before_relaxing_A": {"symbols": ["O", "O", "O", "O", "O", "O", "O", "O", "O", "O", "O", "O", "Ta", "Ta", "Ta", "Ta", "Ag", "Ag", "Ag", "Ag"], "cell": [[5.554, 0.0, 0.0], [0.0, 5.554, 0.0], [0.0, 0.0, 7.854]], "positions": [[1.24965, 1.52735, -0.196364], [4.02665, 1.24965, 0.196364], [1.52735, 4.30435, -0.196364], [4.30435, 4.02665, 0.196364], [0.277681, 0.0, 1.9635], [2.499319, 2.777, 1.9635], [1.52735, 1.24965, 4.123364], [4.30435, 1.52735, 3.730636], [1.24965, 4.02665, 4.123364], [4.02665, 4.30435, 3.730636], [-0.277681, 0.0, 5.8905], [3.054681, 2.777, 5.8905], [0.0, 0.0, 0.0], [2.777, 2.777, 0.0], [0.0, 0.0, 3.927], [2.777, 2.777, 3.927], [2.777, 0.0, 1.9635], [0.0, 2.777, 1.9635], [2.777, 0.0, 5.8905], [0.0, 2.777, 5.8905]]}, "structure_after_relaxing_A": {"symbols": ["O", "O", "O", "O", "O", "O", "O", "O", "O", "O", "O", "O", "Ta", "Ta", "Ta", "Ta", "Ag", "Ag", "Ag", "Ag"], "cell": [[5.554, 0.0, 0.0], [0.0, 5.554, 0.0], [0.0, 0.131086, 7.859649]], "positions": [[1.218605, 1.688135, 7.64296], [3.995605, 1.219952, 0.21669], [1.558395, 4.465135, 7.64296], [4.335395, 3.996952, 0.21669], [0.306145, 0.032772, 1.964912], [2.470855, 2.809772, 1.964912], [1.558395, 1.285495, 4.146514], [4.335395, 1.622592, 3.713135], [1.218605, 4.062495, 4.146514], [3.995605, 4.399592, 3.713135], [5.247855, 0.098315, 5.894737], [3.083145, 2.875315, 5.894737], [0.0, -0.0, 0.0], [2.777, 2.777, -0.0], [0.0, 0.065543, 3.929825], [2.777, 2.842543, 3.929825], [2.769594, 0.032772, 1.964912], [0.007406, 2.809772, 1.964912], [2.784406, 0.098315, 5.894737], [-0.007406, 2.875315, 5.894737]]}}], "superlattice": {"thicknesses_A": {"AgTaO₃": 21.6, "Y₀.₅Bi₀.₅Sc₀.₅In₀.₅O₃": 26.8}, "atoms_held": [1, 3, 6, 8, 11, 14, 17, 20, 23, 26, 29, 31, 34, 36, 39, 42, 45, 48, 51, 53, 56, 59, 63, 66, 70, 73, 76, 79, 82, 85, 89, 92, 95, 98, 102, 105, 108, 111, 115, 118], "structure_before_relaxing_A": {"symbols": ["O", "O", "O", "O", "O", "O", "O", "O", "O", "O", "O", "O", "O", "O", "O", "O", "O", "O", "O", "O", "O", "O", "O", "O", "O", "O", "O", "O", "O", "O", "O", "O", "O", "Ta", "Ta", "Ta", "Ta", "Ta", "Ta", "Ta", "Ta", "Ta", "Ta", "Ta", "Ag", "Ag", "Ag", "Ag", "Ag", "Ag", "Ag", "Ag", "Ag", "Ag", "Ag", "O", "O", "O", "O", "O", "O", "O", "O", "O", "O", "O", "O", "O", "O", "O", "O", "O", "O", "O", "O", "O", "O", "O", "O", "O", "O", "O", "O", "O", "O", "O", "O", "O", "O", "O", "O", "O", "O", "O", "In", "In", "In", "Sc", "Sc", "Sc", "Sc", "Sc", "Sc", "Sc", "In", "In", "In", "Y", "Y", "Y", "Bi", "Bi", "Bi", "Y", "Y", "Y", "Y", "Bi", "Bi", "Bi"], "cell": [[5.554, 0.0, 0.0], [0.0, 5.554, 0.0], [-0.01497, 0.300323, 48.443259]], "positions": [[1.203635, 1.857371, 48.22657], [1.218605, 1.688135, 7.64296], [1.218605, 1.819221, 15.502609], [3.995605, 1.351038, 8.076339], [3.995605, 1.482124, 15.935988], [1.543426, 4.634371, 48.22657], [1.558395, 4.465135, 7.64296], [1.558395, 4.596221, 15.502609], [4.335395, 4.128038, 8.076339], [4.335395, 4.259124, 15.935988], [0.306145, 0.032772, 1.964912], [0.306145, 0.163858, 9.824561], [0.306145, 0.294944, 17.68421], [2.470855, 2.809772, 1.964912], [2.470855, 2.940858, 9.824561], [2.470855, 3.071944, 17.68421], [1.558395, 1.285495, 4.146514], [1.558395, 1.416581, 12.006163], [1.558395, 1.547667, 19.865812], [4.335395, 1.622592, 3.713135], [4.335395, 1.753678, 11.572784], [4.335395, 1.884764, 19.432433], [1.218605, 4.062495, 4.146514], [1.218605, 4.193581, 12.006163], [1.218605, 4.324667, 19.865812], [3.995605, 4.399592, 3.713135], [3.995605, 4.530678, 11.572784], [3.995605, 4.661764, 19.432433], [5.247855, 0.098315, 5.894737], [5.247855, 0.229401, 13.754386], [3.083145, 2.875315, 5.894737], [3.083145, 3.006401, 13.754386], [3.083145, 3.137487, 21.614035], [0.0, -0.0, -0.0], [0.0, 0.131086, 7.859649], [0.0, 0.262172, 15.719298], [2.777, 2.908086, 7.859649], [2.777, 3.039172, 15.719298], [0.0, 0.065543, 3.929825], [0.0, 0.196629, 11.789474], [0.0, 0.327715, 19.649123], [2.777, 2.842543, 3.929825], [2.777, 2.973629, 11.789474], [2.777, 3.104715, 19.649123], [2.769594, 0.032772, 1.964912], [2.769594, 0.163858, 9.824561], [2.769594, 0.294944, 17.68421], [0.007406, 2.809772, 1.964912], [0.007406, 2.940858, 9.824561], [0.007406, 3.071944, 17.68421], [2.784406, 0.098315, 5.894737], [2.784406, 0.229401, 13.754386], [5.546594, 2.875315, 5.894737], [5.546594, 3.006401, 13.754386], [5.546594, 3.137487, 21.614035], [1.11598, 2.046913, 23.102564], [1.111374, 2.028401, 31.35771], [1.106768, 2.009889, 39.612856], [3.772417, 1.412077, 24.215147], [3.767811, 1.393565, 32.470293], [3.763205, 1.375053, 40.725439], [3.773569, 1.056219, 0.537326], [1.779279, 4.853639, 23.140495], [1.774673, 4.835127, 31.395641], [1.770067, 4.816615, 39.650787], [4.435716, 4.218804, 24.253078], [4.43111, 4.200292, 32.508224], [4.426504, 4.18178, 40.76337], [4.436868, 3.862946, 0.575257], [0.729589, 0.540623, 25.78736], [0.724983, 0.522111, 34.042506], [0.720377, 0.503599, 42.297652], [2.110039, 3.438033, 25.699144], [2.105433, 3.419521, 33.95429], [2.100827, 3.401009, 42.209436], [1.075547, 1.996048, 28.414459], [1.070941, 1.977536, 36.669605], [1.066335, 1.959024, 44.924751], [3.820561, 1.374541, 27.287831], [3.815955, 1.356029, 35.542977], [3.811349, 1.337517, 43.798123], [1.726529, 4.872663, 28.322958], [1.721923, 4.854151, 36.578104], [1.717317, 4.835639, 44.83325], [4.471543, 4.251156, 27.196329], [4.466937, 4.232644, 35.451475], [4.462331, 4.214132, 43.706621], [4.822107, 0.171093, 21.568282], [4.817501, 5.706581, 29.823428], [4.812895, 5.688069, 38.078574], [4.808289, 5.669557, 46.33372], [3.437051, 2.809171, 29.911644], [3.432445, 2.790659, 38.16679], [3.427839, 2.772147, 46.421936], [-0.001152, 0.355858, 23.677821], [-0.005758, 0.337346, 31.932967], [-0.010364, 0.318834, 40.188113], [2.775848, 3.132858, 23.677821], [2.771242, 3.114346, 31.932967], [2.766636, 3.095834, 40.188113], [2.777, 2.777, -0.0], [-0.003455, 0.346602, 27.805394], [-0.008061, 0.32809, 36.06054], [-0.012667, 0.309578, 44.315686], [2.773545, 3.123602, 27.805394], [2.768939, 3.10509, 36.06054], [2.764333, 3.086578, 44.315686], [2.878043, 5.614916, 25.749009], [2.873437, 5.596404, 34.004155], [2.868831, 5.577892, 42.259301], [5.46714, 2.89214, 25.729976], [5.462534, 2.873628, 33.985122], [5.457928, 2.855116, 42.240268], [2.673653, 0.6508, 21.606633], [2.669047, 0.632288, 29.861779], [2.664441, 0.613776, 38.116925], [2.659835, 0.595264, 46.372071], [0.079951, 3.355064, 29.880812], [0.075345, 3.336552, 38.135958], [0.070739, 3.31804, 46.391104]]}, "structure_after_relaxing_A": {"symbols": ["O", "O", "O", "O", "O", "O", "O", "O", "O", "O", "O", "O", "O", "O", "O", "O", "O", "O", "O", "O", "O", "O", "O", "O", "O", "O", "O", "O", "O", "O", "O", "O", "O", "Ta", "Ta", "Ta", "Ta", "Ta", "Ta", "Ta", "Ta", "Ta", "Ta", "Ta", "Ag", "Ag", "Ag", "Ag", "Ag", "Ag", "Ag", "Ag", "Ag", "Ag", "Ag", "O", "O", "O", "O", "O", "O", "O", "O", "O", "O", "O", "O", "O", "O", "O", "O", "O", "O", "O", "O", "O", "O", "O", "O", "O", "O", "O", "O", "O", "O", "O", "O", "O", "O", "O", "O", "O", "O", "O", "In", "In", "In", "Sc", "Sc", "Sc", "Sc", "Sc", "Sc", "Sc", "In", "In", "In", "Y", "Y", "Y", "Bi", "Bi", "Bi", "Y", "Y", "Y", "Y", "Bi", "Bi", "Bi"], "cell": [[5.554, 0.0, 0.0], [0.0, 5.554, 0.0], [-0.01497, 0.300323, 48.443259]], "positions": [[1.101281, 1.793767, 47.878712], [1.218605, 1.688135, 7.64296], [1.240694, 1.806695, 15.480174], [3.995605, 1.351038, 8.076339], [4.019834, 1.523934, 15.954765], [1.581439, 4.722567, 47.858652], [1.558395, 4.465135, 7.64296], [1.533351, 4.585407, 15.495943], [4.335395, 4.128038, 8.076339], [4.305604, 4.29717, 15.953081], [0.336689, 0.078789, 1.913454], [0.306145, 0.163858, 9.824561], [0.341153, 0.340746, 17.689471], [2.408796, 2.838459, 2.007871], [2.470855, 2.940858, 9.824561], [2.410303, 3.092152, 17.692835], [1.556284, 1.286676, 4.157613], [1.558395, 1.416581, 12.006163], [1.290034, 1.77763, 20.003788], [4.33952, 1.617877, 3.701971], [4.335395, 1.753678, 11.572784], [3.955619, 1.456533, 19.4171], [1.228803, 4.089763, 4.163036], [1.218605, 4.193581, 12.006163], [1.671453, 4.714798, 20.045926], [4.023337, 4.397556, 3.691148], [3.995605, 4.530678, 11.572784], [4.398102, 4.24435, 19.298996], [5.235884, 0.106661, 5.89114], [5.247855, 0.229401, 13.754386], [3.083271, 2.884015, 5.904407], [3.083145, 3.006401, 13.754386], [3.242405, 2.939045, 21.516165], [-0.07218, -0.014553, 0.014275], [0.0, 0.131086, 7.859649], [-0.005811, 0.27693, 15.722831], [2.777, 2.908086, 7.859649], [2.770084, 3.056215, 15.715087], [0.003011, 0.05272, 3.954608], [0.0, 0.196629, 11.789474], [-0.034681, 0.372457, 19.664931], [2.780079, 2.829426, 3.89512], [2.777, 2.973629, 11.789474], [2.81556, 3.201707, 19.649866], [2.745027, 0.000138, 1.959388], [2.769594, 0.163858, 9.824561], [2.755302, 0.264591, 17.645068], [0.032251, 2.747008, 1.961119], [0.007406, 2.940858, 9.824561], [0.02116, 3.001833, 17.662368], [2.77692, 0.09871, 5.894053], [2.784406, 0.229401, 13.754386], [5.538598, 2.873427, 5.889004], [5.546594, 3.006401, 13.754386], [5.550606, 3.287396, 21.82166], [1.239308, 1.954661, 23.072886], [1.111374, 2.028401, 31.35771], [1.112617, 2.006988, 39.61657], [3.820155, 1.382983, 23.990641], [3.767811, 1.393565, 32.470293], [3.779462, 1.382061, 40.752066], [3.830915, 0.935685, 0.124173], [1.928284, 4.921931, 23.276756], [1.774673, 4.835127, 31.395641], [1.774603, 4.81478, 39.652583], [4.436618, 4.243406, 24.303102], [4.43111, 4.200292, 32.508224], [4.42466, 4.188352, 40.786653], [4.613353, 3.777763, 0.140852], [0.76233, 0.511526, 25.790236], [0.724983, 0.522111, 34.042506], [0.734687, 0.490438, 42.300506], [2.139858, 3.411148, 25.682148], [2.105433, 3.419521, 33.95429], [2.105354, 3.393603, 42.210694], [1.105234, 1.971886, 28.408973], [1.070941, 1.977536, 36.669605], [1.100038, 1.906983, 44.93594], [3.860179, 1.373493, 27.180647], [3.815955, 1.356029, 35.542977], [3.835069, 1.312513, 43.834545], [1.72953, 4.837187, 28.34482], [1.721923, 4.854151, 36.578104], [1.742871, 4.825767, 44.829218], [4.519888, 4.210739, 27.205463], [4.466937, 4.232644, 35.451475], [4.479328, 4.190559, 43.7408], [4.973578, 0.129717, 21.515655], [4.818506, 5.701379, 29.809514], [4.812895, 5.688069, 38.078574], [4.902465, 5.666273, 46.40475], [3.445444, 2.794921, 29.901763], [3.432445, 2.790659, 38.16679], [3.36163, 2.797332, 46.3989], [0.084432, 0.307359, 23.685676], [-0.005758, 0.337346, 31.932967], [-0.00546, 0.315456, 40.188037], [2.765856, 3.133459, 23.651214], [2.771242, 3.114346, 31.932967], [2.769023, 3.094714, 40.191243], [2.793292, 2.807452, 0.014657], [0.019371, 0.332957, 27.78205], [-0.008061, 0.32809, 36.06054], [0.038811, 0.293246, 44.297759], [2.796991, 3.106185, 27.786134], [2.768939, 3.10509, 36.06054], [2.750872, 3.063469, 44.307004], [2.911927, 5.606426, 25.628482], [2.873437, 5.596404, 34.004155], [2.888672, 5.568053, 42.281911], [5.487995, 2.886977, 25.712711], [5.462534, 2.873628, 33.985122], [5.455758, 2.847826, 42.2491], [2.729894, 0.682293, 21.75314], [2.666079, 0.621771, 29.863909], [2.664441, 0.613776, 38.116925], [2.66742, 0.597917, 46.379509], [0.093398, 3.354014, 29.853914], [0.075345, 3.336552, 38.135958], [0.014972, 3.301439, 46.42255]]}}, "run_times": ["r²SCAN relaxation of a strained layer in the DFT code, 4 runs (20 atoms): 20 to 163 s each on 16 vCPUs (AMD EPYC, Intel Xeon).", "r²SCAN bands and permittivity of a strained layer in the DFT code, 2 runs (20 atoms): 118 to 218 s each on 16 vCPUs (Intel Xeon).", "r²SCAN, HSE06, dielectric-dependent hybrid and spin–orbit levels of a strained layer in the DFT code, 2 runs (20 atoms): 130 to 158 s each on 16 vCPUs (AMD EPYC).", "r²SCAN relaxation of the superlattice (120 atoms): 428 s on 16 vCPUs (Intel Xeon)."]}